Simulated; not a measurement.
{"material": "amorphous B₂Si₂O₇ on GaN", "family": "amorphous insulators on GaN and silicon carbide", "design": {"channel": "GaN", "host": "B", "guest": "Si", "share": 0.5, "nitrogen": 0}, "what": "one cell of amorphous B₂Si₂O₇", "formula": "B22O77Si22", "method": "Quenched from the melt with the learned potential PET-MAD, which also gave the vibrations, and relaxed with its cell in r²SCAN (our DFT code). The gap with vibrations is from one snapshot, so its difference from the gap at rest is noisy. A gap is at Γ. It passes over one filled level for every 20 anions, and up to as many empty ones that are spread over fewer than ten atoms. The optical permittivity is from r²SCAN in VASP.", "check_against_measurements": {"summary": "Barriers for holes were compared with 18 photoemission values from three groups, mostly of simple oxides on GaN. A change of insulator within one group's values was 0.63 eV off, against 1.03 eV for predicting no change, but among the metal oxides alone it was hardly better than predicting no change. Barriers for electrons failed the same check (1.6 eV off, no better than no change), and oxynitrides, the interface's own dipole and the other properties are unchecked.", "properties": {"barrier for holes": {"bar": "missed, with an error in a change of 0.63 eV, where 0.5 was allowed and predicting no change gives 1.03", "least_change_taken_as_resolved": "0.65 eV"}}, "failed": {"barrier for electrons": "an error in a change of 1.63 eV, against a bar of 0.50 and 1.60 for predicting no change"}}, "known_limit": "Against 12 measured cases on GaN and SiC, ten of this method's conduction edges were within about 0.8 eV, as often high as low. MgO's was about 3 eV too low, and that of an oxide of Al and Ti 1.5 eV too high. So a change in the barrier for electrons between insulators was no better than predicting none.", "caveats": ["By our own rule, a cell is partly crystallised if its cations' strongest Bragg peak is over half a perfect crystal's. Glassy ones have 0.15 to 0.4 of it, and some lie between.", "The hybrid's gaps of these glasses can miss those of real films by about 2 eV either way. Silica's is 9.9 eV against a measured 8.9 (Afanas'ev and Stesmans, 2000), and MgO's barriers on GaN are 2.3 eV for holes and 0.1 for electrons, against a measured 1.2 and 2.8 (Supardan and colleagues, 2019)."], "quench_ps": 13.8, "partly_crystallised": false, "density_g_cm3": 2.031, "optical_permittivity_zz": 2.113, "gap_ev": {"r2scan": 6.592, "hse06": 7.703, "dielectric_dependent_pbe0": 10.775, "dielectric_dependent_pbe0_with_vibrations": 10.325}, "cations": {"B": {"anions_around": 3.0, "median_bond_angstrom": 1.366}, "Si": {"anions_around": 4.0, "median_bond_angstrom": 1.619}}, "largest_force_left_ev_angstrom": 0.035, "structure_from_learned_potential": {"lattice_angstrom": [[11.915, 0.0, 0.0], [0.0, 11.915, 0.0], [0.0, 0.0, 11.915]], "sites_fractional": [["O", 0.7706, 0.5882, 0.4254], ["B", 0.0197, 0.056, 0.1403], ["Si", 0.211, 0.5271, 0.4202], ["B", 0.6499, 0.837, 0.3992], ["Si", 0.199, 0.7417, 0.7769], ["O", 0.5555, 0.4388, 0.9575], ["O", 0.0629, 0.193, 0.336], ["O", 0.7159, 0.0984, 0.1623], ["O", 0.336, 0.5317, 0.4742], ["Si", 0.1782, 0.68, 0.2277], ["O", 0.1137, 0.7836, 0.8735], ["Si", 0.9329, 0.1914, 0.3763], ["O", 0.3375, 0.4485, 0.926], ["O", 0.9098, 0.0781, 0.1164], ["Si", 0.0876, 0.8953, 0.944], ["B", 0.8061, 0.5322, 0.1373], ["O", 0.7543, 0.3327, 0.0016], ["B", 0.1719, 0.1628, 0.3547], ["O", 0.9442, 0.0848, 0.7179], ["Si", 0.4309, 0.6288, 0.4709], ["O", 0.8846, 0.7781, 0.4592], ["O", 0.9883, 0.2972, 0.6463], ["O", 0.47, 0.1022, 0.7513], ["O", 0.0729, 0.6231, 0.1629], ["O", 0.2978, 0.6446, 0.1732], ["O", 0.7012, 0.4296, 0.5642], ["Si", 0.7256, 0.909, 0.5908], ["O", 0.6567, 0.8152, 0.5142], ["Si", 0.4801, 0.1634, 0.874], ["O", 0.5544, 0.5792, 0.494], ["O", 0.9163, 0.6837, 0.2751], ["O", 0.4001, 0.7185, 0.5663], ["Si", 0.4415, 0.055, 0.0906], ["O", 0.9773, 0.6996, 0.6132], ["O", 0.2176, 0.4263, 0.3261], ["O", 0.214, 0.8462, 0.69], ["O", 0.202, 0.9677, 0.9728], ["O", 0.5949, 0.3488, 0.1564], ["B", 0.6881, 0.4553, 0.6749], ["Si", 0.8193, 0.7019, 0.3689], ["O", 0.3169, 0.3481, 0.1252], ["O", 0.5164, 0.1278, 0.1772], ["Si", 0.4273, 0.6502, 0.2194], ["B", 0.3035, 0.9082, 0.6526], ["Si", 0.4559, 0.5091, 0.8996], ["O", 0.1547, 0.6319, 0.7112], ["B", 0.9001, 0.773, 0.5723], ["B", 0.6484, 0.2696, 0.7648], ["Si", 0.9976, 0.1648, 0.62], ["O", 0.0395, 0.8551, 0.0655], ["O", 0.8569, 0.1043, 0.3056], ["O", 0.3083, 0.0908, 0.09], ["O", 0.4545, 0.6329, 0.9549], ["B", 0.0032, 0.0697, 0.8157], ["O", 0.6561, 0.1926, 0.6804], ["O", 0.5341, 0.7165, 0.7153], ["Si", 0.3003, 0.3351, 0.261], ["B", 0.4508, 0.7695, 0.6561], ["O", 0.1713, 0.3057, 0.9769], ["O", 0.1171, 0.5263, 0.5192], ["O", 0.5915, 0.9296, 0.3643], ["O", 0.4271, 0.3457, 0.3107], ["B", 0.8267, 0.0943, 0.1958], ["B", 0.4476, 0.8272, 0.0869], ["O", 0.6278, 0.4287, 0.3564], ["B", 0.621, 0.1222, 0.2246], ["B", 0.5603, 0.6044, 0.7265], ["O", 0.9772, 0.4927, 0.6762], ["O", 0.7405, 0.0117, 0.4991], ["O", 0.8381, 0.8458, 0.638], ["O", 0.4117, 0.8748, 0.6806], ["O", 0.495, 0.066, 0.9666], ["O", 0.8832, 0.3182, 0.3533], ["Si", 0.057, 0.5899, 0.626], ["O", 0.1275, 0.124, 0.6087], ["Si", 0.6503, 0.4089, 0.0471], ["B", 0.3871, 0.7197, 0.9251], ["O", 0.5904, 0.2428, 0.861], ["O", 0.875, 0.2934, 0.1577], ["O", 0.4532, 0.9289, 0.1356], ["O", 0.9288, 0.1512, 0.5048], ["O", 0.8884, 0.6004, 0.0988], ["B", 0.2036, 0.0676, 0.5432], ["O", 0.9993, 0.9705, 0.8726], ["B", 0.8568, 0.3039, 0.0436], ["B", 0.208, 0.0542, 0.0487], ["O", 0.6929, 0.3752, 0.7562], ["B", 0.0822, 0.8792, 0.1714], ["O", 0.2849, 0.0008, 0.5894], ["B", 0.8601, 0.3611, 0.2495], ["O", 0.0706, 0.1556, 0.8526], ["O", 0.4821, 0.5276, 0.7669], ["O", 0.1591, 0.8142, 0.2237], ["O", 0.8276, 0.4693, 0.2333], ["Si", 0.5752, 0.0814, 0.6652], ["O", 0.4877, 0.5302, 0.2117], ["O", 0.5369, 0.0792, 0.5337], ["Si", 0.0602, 0.2794, 0.9067], ["O", 0.9439, 0.2845, 0.9746], ["O", 0.7107, 0.7738, 0.3243], ["O", 0.3934, 0.8164, 0.9859], ["O", 0.6491, 0.9667, 0.689], ["Si", 0.3025, 0.333, 0.9895], ["O", 0.0494, 0.9766, 0.2209], ["O", 0.206, 0.0835, 0.4303], ["O", 0.1067, 0.1031, 0.082], ["B", 0.0064, 0.388, 0.7124], ["O", 0.3762, 0.2387, 0.9214], ["O", 0.6291, 0.1416, 0.3388], ["B", 0.961, 0.6366, 0.1802], ["O", 0.4286, 0.6904, 0.3497], ["O", 0.316, 0.7081, 0.8362], ["O", 0.7071, 0.5277, 0.083], ["Si", 0.6234, 0.0452, 0.4332], ["O", 0.2532, 0.2128, 0.2921], ["Si", 0.5339, 0.4119, 0.2609], ["Si", 0.6656, 0.5085, 0.4589], ["O", 0.1807, 0.6432, 0.3571], ["O", 0.0548, 0.3788, 0.8147], ["O", 0.4931, 0.7403, 0.1453], ["O", 0.6657, 0.5666, 0.7024]]}, "structure_after_r2scan": {"lattice_angstrom": [[11.35, 0.755, 0.133], [0.755, 12.682, 0.124], [0.133, 0.124, 11.909]], "sites_fractional": [["O", 0.769, 0.5776, 0.4198], ["B", 0.0232, 0.0688, 0.1369], ["Si", 0.1998, 0.5305, 0.4253], ["B", 0.6167, 0.8456, 0.4228], ["Si", 0.1861, 0.7472, 0.7776], ["O", 0.5587, 0.422, 0.9516], ["O", 0.0746, 0.1771, 0.33], ["O", 0.7124, 0.1101, 0.1641], ["O", 0.3308, 0.5398, 0.4712], ["Si", 0.1482, 0.6826, 0.2282], ["O", 0.0878, 0.7945, 0.8701], ["Si", 0.9387, 0.2132, 0.3694], ["O", 0.3303, 0.4365, 0.9311], ["O", 0.9124, 0.119, 0.119], ["Si", 0.0718, 0.9025, 0.9406], ["B", 0.7959, 0.5404, 0.1191], ["O", 0.7738, 0.3248, 0.0116], ["B", 0.1921, 0.1628, 0.3554], ["O", 0.9574, 0.1212, 0.7165], ["Si", 0.4202, 0.6287, 0.4735], ["O", 0.8647, 0.7529, 0.4686], ["O", 0.986, 0.3211, 0.6463], ["O", 0.4651, 0.1357, 0.763], ["O", 0.0517, 0.6336, 0.1525], ["O", 0.2816, 0.6584, 0.1766], ["O", 0.7207, 0.4205, 0.5603], ["Si", 0.7116, 0.9196, 0.5953], ["O", 0.6325, 0.8351, 0.5382], ["Si", 0.5129, 0.1644, 0.8864], ["O", 0.552, 0.5721, 0.497], ["O", 0.8832, 0.6901, 0.269], ["O", 0.3867, 0.7108, 0.5732], ["Si", 0.4683, 0.0237, 0.0706], ["O", 0.9504, 0.6836, 0.6357], ["O", 0.2116, 0.4288, 0.3421], ["O", 0.1991, 0.8444, 0.6882], ["O", 0.1996, 0.9418, 0.971], ["O", 0.6034, 0.3575, 0.1592], ["B", 0.7004, 0.4343, 0.6726], ["Si", 0.7952, 0.6944, 0.3774], ["O", 0.3109, 0.357, 0.1385], ["O", 0.5066, 0.0934, 0.1727], ["Si", 0.4153, 0.6518, 0.2253], ["B", 0.2921, 0.8982, 0.6556], ["Si", 0.4453, 0.4968, 0.9036], ["O", 0.1547, 0.6422, 0.716], ["B", 0.8827, 0.7614, 0.5804], ["B", 0.666, 0.257, 0.7549], ["Si", 0.0022, 0.1963, 0.6148], ["O", 0.0132, 0.8745, 0.062], ["O", 0.8458, 0.1485, 0.3068], ["O", 0.3257, 0.0501, 0.0594], ["O", 0.4338, 0.6095, 0.9671], ["B", 0.0205, 0.0856, 0.8102], ["O", 0.6481, 0.2012, 0.6609], ["O", 0.5296, 0.6915, 0.7187], ["Si", 0.3038, 0.3404, 0.2745], ["B", 0.4438, 0.7521, 0.6598], ["O", 0.1964, 0.2795, 0.9825], ["O", 0.112, 0.5306, 0.5338], ["O", 0.5568, 0.9385, 0.3817], ["O", 0.4366, 0.3489, 0.3176], ["B", 0.8223, 0.1252, 0.1992], ["B", 0.4716, 0.8062, 0.075], ["O", 0.638, 0.4256, 0.3587], ["B", 0.6072, 0.1123, 0.2233], ["B", 0.5556, 0.5834, 0.7313], ["O", 0.0025, 0.4928, 0.7141], ["O", 0.7239, 0.0059, 0.4919], ["O", 0.8328, 0.8506, 0.6361], ["O", 0.4062, 0.8561, 0.6829], ["O", 0.5371, 0.0548, 0.957], ["O", 0.9054, 0.338, 0.3325], ["Si", 0.0563, 0.5881, 0.6479], ["O", 0.1401, 0.1535, 0.5896], ["Si", 0.6583, 0.4051, 0.0446], ["B", 0.3843, 0.7069, 0.9294], ["O", 0.6321, 0.2193, 0.8586], ["O", 0.9385, 0.3275, 0.1338], ["O", 0.5065, 0.9006, 0.1012], ["O", 0.9253, 0.1916, 0.5028], ["O", 0.8586, 0.6207, 0.0902], ["B", 0.2154, 0.074, 0.5394], ["O", 0.9967, 0.9949, 0.8655], ["B", 0.8925, 0.3122, 0.0303], ["B", 0.2164, 0.0274, 0.0343], ["O", 0.7098, 0.3523, 0.7489], ["B", 0.0529, 0.8876, 0.1696], ["O", 0.2724, 0.9922, 0.5998], ["B", 0.8908, 0.3807, 0.2268], ["O", 0.1089, 0.1409, 0.847], ["O", 0.4704, 0.5217, 0.7714], ["O", 0.1091, 0.8086, 0.2334], ["O", 0.8302, 0.4791, 0.2132], ["Si", 0.5645, 0.1046, 0.6644], ["O", 0.477, 0.5309, 0.2257], ["O", 0.5111, 0.0972, 0.5396], ["Si", 0.0989, 0.2612, 0.8932], ["O", 0.9653, 0.2868, 0.9412], ["O", 0.6699, 0.7687, 0.3531], ["O", 0.4148, 0.7964, 0.9763], ["O", 0.6426, 0.9902, 0.6943], ["Si", 0.316, 0.3294, 0.0057], ["O", 0.0389, 0.9859, 0.2141], ["O", 0.2385, 0.0827, 0.427], ["O", 0.1182, 0.0925, 0.0749], ["B", 0.0353, 0.3859, 0.7165], ["O", 0.4235, 0.2422, 0.9638], ["O", 0.6016, 0.1327, 0.3361], ["B", 0.932, 0.6486, 0.1715], ["O", 0.4109, 0.6926, 0.3542], ["O", 0.3073, 0.7132, 0.8431], ["O", 0.7011, 0.5217, 0.06], ["Si", 0.5947, 0.0473, 0.4354], ["O", 0.2675, 0.2254, 0.3058], ["Si", 0.5383, 0.4154, 0.2676], ["Si", 0.6728, 0.4996, 0.4579], ["O", 0.148, 0.6349, 0.3543], ["O", 0.1172, 0.3448, 0.7923], ["O", 0.4919, 0.7253, 0.1514], ["O", 0.6675, 0.5371, 0.7082]]}, "run_times": ["r²SCAN and HSE06 on the channel's crystal in our DFT code (4 atoms): 11 s on 16 vCPUs (Intel Xeon).", "melt, quench and vibrations of the glass with PET-MAD, 6 runs (121 atoms): 1,122 to 1,188 s each on 4 vCPUs (Intel Xeon).", "r²SCAN relaxation of the glass in our DFT code, 6 runs (121 atoms): 136 to 361 s each on 16 vCPUs (AMD EPYC, Intel Xeon).", "levels of the glass in our DFT code, once with HSE06 and twice with dielectric-dependent PBE0, 6 runs (121 atoms): 180 to 384 s each on 16 vCPUs (AMD EPYC, Intel Xeon).", "melt and quench of the insulator on the channel with PET-MAD, 10 runs (309 atoms): 1,429 to 2,361 s each on 16 vCPUs (AMD EPYC).", "r²SCAN relaxation of the stack in our DFT code, 10 runs (399 atoms): 293 to 725 s each on 16 vCPUs (AMD EPYC, Intel Xeon)."]}